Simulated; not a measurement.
{"formula": "Fe4Co3", "space_group": "R-3m", "property": "optical response and colour of a metal", "method": {"name": "r²SCAN", "program": "dft", "known_error": "In our tests on 21 metals, its reflectance near 633 nm missed the measured one by 4 percentage points in the median, but by 19 to 28 in copper, TiN and AuAl₂, and in an earlier test by 38 in VN."}, "notes": ["The spectrum is that of independent particles, without local fields or spin–orbit coupling. The free electrons' damping isn't calculated, but taken as 0.1 eV. The transitions between bands are smeared by 0.1 eV, and their lifetimes, which would smooth peaks and dips, are left out.", "A reflectance is a flat surface's at normal incidence, and the colour is that of its mirror reflection in daylight. They and ε are means over polarisations. The film is free-standing and has that mean ε, and the sunlight is AM1.5G. The sphere is far smaller than the wavelength, and a value for a range is a mean over photon energy. The dip is the lowest clear local minimum from 390 to 750 nm, and its place is only rough.", "These are the figures of the magnetic order that is given, and can change much with that order. The plasma energy and colour can be far off if the moments are false.", "The lowest plasmon is taken as the first energy at which ε₁ rises through zero with an ε₂ under 2, or under 5 if that zero is sharp. The strongest peak of energy loss can lie far higher. Over 8 eV ε₁ often grazes zero, so the plasmon can be many eV wide, and another zero could have counted. Its energy hasn't been tested against measurement.", "The remaining notes are on the crystal's structure and ground state.", "r²SCAN puts the magnetic metals Cr, Fe and Co too low in energy beside many of their compounds, so one that has been made can seem unstable, most of all where that element is among its competing phases.", "r²SCAN can give a metal moments that are too large, or that the real one lacks, and can choose the wrong order."], "caution": "The crystal's structure or ground state is in some doubt; see the notes after the results.", "values": {"unscreened_plasma_energy_of_free_electrons_eV": 6.7, "least_unscreened_plasma_energy_over_polarisations_eV": 6.52, "polarisation_of_plasmon_and_onset": "none, as they are those of the mean ε", "lowest_plasmon_eV": 8.9, "interband_onset_eV": null, "reflectance_percent": {"450 nm": 50, "550 nm": 50, "633 nm": 50, "650 nm": 51}, "permittivity_at_633_nm": {"ε1": 0.28, "ε2": 17}, "dip_in_reflectance": {"wavelength_nm": 430, "reflectance_percent": 50}, "interband_ε2": {"0.5 eV": 36, "0.75 eV": 21, "1 eV": 16, "1.25 eV": 17, "1.5 eV": 17, "2 eV": 16, "3 eV": 18, "5 eV": 4.9}, "colour_CIELAB": {"L*": 76, "a*": -1, "b*": 0, "C*": 1}, "sunlight_absorbed_by_an_opaque_piece_percent": 37, "daylight_through_a_10_nm_film_percent": 25, "width_of_hyperbolic_range_eV": 0.0, "absorption_of_a_small_sphere_in_water_um2_per_um3": {"400 to 700 nm": 14, "700 to 1350 nm": 6.4}, "mean_interband_ε2_from_800_to_2500_nm": 19}, "structure": {"cell": {"a": 4.01, "c": 17.213}, "sites": [["Fe", "6c", 0, 0, 0.1411], ["Fe", "6c", 0, 0, 0.2861], ["Co", "3a", 0, 0, 0], ["Co", "6c", 0, 0, 0.4281]], "relaxed_in": "r²SCAN", "starting_structure": "a calculated one from the Alexandria database"}, "ground_state": {"method": "r²SCAN", "program": "dft", "energy_above_hull_meV_per_atom": 26, "magnetic_order": "ferromagnetic"}, "notes_on_the_results": {"notes": ["The free electrons' plasma energy is 6.70 eV (6.8 across c and 6.5 along c). The mean ε₁ first rises through zero at 1.93 eV, but with an ε₂ of 16 that is too damped to count as a plasmon. The lowest zero that is sharp, or has little loss, is the plasmon at 8.90 eV.", "Up to 8 eV, the mean ε₂ of the transitions between bands has local peaks of 20 at 3.4 eV and 7.1 at 7.6 eV. It is already over 1 at 0.3 eV, the lowest energy that is looked at, so no onset is given. A clear window, in which it stays under 1 just above the plasmon, is looked for only where the plasmon lies under 5 eV.", "At 633 nm, by axis, ε is 0.96 + 16i across c and −1.1 + 17i along c. Depending on the polarisation, it reflects 49% across c and 52% along c, a contrast of 3 points.", "The absorption of a small sphere of it in water has no strong, clear peak between 0.5 and 5 eV, but rises to 96 μm² per μm³ by 5 eV. The sphere's plasmon needs ε₁ near −3.5 and a small ε₂.", "From 2.55 eV to 2.74 eV, ε₁ is negative for one polarisation and positive for another, and that is the widest of several such stretches. But to count as hyperbolic it has to be larger in size than ε₂ in both, and no such range is 0.05 eV wide. Within that stretch it comes nearest at 2.68 eV, where ε is 1.0 + 17i across c and −0.14 + 18i along c.", "The remaining notes are on the crystal's structure and ground state.", "Another structure of this formula, one from Alexandria in space group I4/mmm, lies 20 meV per atom below the crystal."]}, "run_times": {"this_property": ["r²SCAN single point with independent-particle optics (7 atoms, 1,323 k-points, 62 empty bands, spin-polarised): 28 min on 4 vCPUs (AMD EPYC)."]}}